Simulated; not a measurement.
{"material": "amorphous SiO₂/largely crystalline HfO₂ with an oxide layer of 75% Ce and 25% Eu", "family": "dipole layers between amorphous silica and largely crystalline hafnia", "design": {"dopant": "Eu", "codopant": "Ce", "share": 75}, "added_cations_1e14_per_cm2": {"Ce": 5.44, "Eu": 1.81}, "method": "Learned potentials made this structure. NEP89 quenched the two films, and PET-MAD relaxed them, and then, with every mass set to 25 u, melted the middle of the stack at 5000 K, held it at 3200 K for 4.5 ps, cooled it to 1400 K in 9 ps and then to 100 K, and relaxed it. r²SCAN in VASP at 420 eV (PAW, Γ point, dipole correction) then relaxed it for up to 12 steps, towards 0.12 eV/Å. Atoms tagged 0 stayed where the potentials put them, and those tagged 2 moved as one body. A threshold shift is the vacuum step of a blank, which is the same stack with a layer of HfO₂, less this stack's. The learned potential is poor for open 4f shells, so it melted Y in place of Eu, and only the DFT relaxation tells the two apart. There Eu is trivalent, with its 4f electrons held in the core, so their levels are left out of the gap. Our DFT code has no PAW file of Eu, Gd or Yb with 4f in the core, so VASP calculated these cells. The undoped ones are our DFT code's.", "check_against_measurements": "This method missed its check: for six elements, differences between mean shifts were 0.32 V off, where 0.25 was allowed and predicting no change gives 0.44. That supports a large change's direction, and not its size. The other quantities are unchecked. No measured shift was compared for Ce. No measured shift was compared for Eu.", "limits": "There is no silicon channel, gate metal or fixed charge, and the layer was put at the interface by hand. The potentials have no explicit long-range electrostatics. PET-MAD's energies favour large dipoles more than r²SCAN's do, so it probably exaggerates differences between layers. The slab's free faces can set its gap. The melt's height is fixed by an assumed volume for each oxide, which the added thickness mostly repeats.", "note": "This is one small glass. Its step scatters from glass to glass by 0.6 to 1.2 V, depending on the layer, so only the mean of many is a prediction. A state's shares are of its weight inside VASP's PAW spheres, and another division would give other shares.", "zero_of_the_shifts": "The blank only adds HfO₂ to HfO₂, which should shift nothing, yet its vacuum step lies 0.26 ± 0.05 V from that of the stack with no layer, for an unknown cause. So the zero of these shifts is unsure by about that much, and those from the blank were mostly more negative than the measured ones.", "threshold_shift_of_all_cells_V": {"mean": -0.483, "standard_error": 0.062, "cells": 123, "mean_from_the_stack_with_no_layer": -0.203}, "r2SCAN": {"vacuum_step_hafnia_less_silica_eV": -1.814, "slab_gap_eV": 1.116, "highest_filled_state_shares": {"Si": 0.0, "O": 0.88, "Hf": 0.0, "Eu": 0.08, "Ce": 0.04}, "lowest_empty_state_shares": {"Si": 0.0, "O": 0.01, "Hf": 0.0, "Eu": 0.0, "Ce": 0.99}, "threshold_shift_V": 0.031, "largest_force_left_eV_per_angstrom": 0.207, "dopants": {"Ce": {"effective_coordination_number": 5.0, "oxygen_bond_angstrom": 2.232, "share_of_its_oxygens_on_Si": 0.58, "share_of_its_oxygens_on_Hf": 0.42}, "Eu": {"effective_coordination_number": 5.73, "oxygen_bond_angstrom": 2.298, "share_of_its_oxygens_on_Si": 0.62, "share_of_its_oxygens_on_Hf": 0.69}}, "Si_O_Si_bridges": 38, "oxygens_on_one_Si": 20, "O_O_bonds": 0}, "structure_from_the_learned_potentials": {"cell_angstrom": [10.5, 10.5, 29.0], "elements": "Si Si Si O O Si O Si O O O O O Si O Si O Si O O O Si O O Si O O O O O Si Si Si O Si Si O Si O O O O Si O Si O O O O O Si Si O O O Si Si O O O Si O O Si O O O O O O O O O O Hf O Hf Hf Hf O O Hf O O O O O O Hf Hf O Hf Hf O O Hf Hf O O Hf Hf Hf O O O Hf O Hf O Hf Hf O O O O O Hf O O Hf O O O O O O O O O O Hf O O O O O Hf O O Hf O O O Hf Eu O Ce O Ce Ce O O Ce O O O O O O O O Ce Ce O Eu O O", "tags": "01111111100001010101110111110010001100111110011111000000000100001001011121112222112112211221212212122121211122121112112211112121121122212122222111111111111111111111111", "positions_angstrom": [[6.223, 4.49, 6.396], [6.024, 4.464, 9.529], [9.544, 4.279, 11.423], [2.715, 2.728, 11.796], [8.851, 3.694, 15.095], [1.461, 5.627, 10.504], [1.067, 4.975, 9.065], [7.249, 4.059, 15.151], [8.541, 5.476, 11.761], [4.187, 0.811, 5.746], [7.568, 8.087, 5.847], [6.368, 3.982, 7.924], [7.666, 4.291, 5.648], [5.831, 8.98, 13.81], [9.73, 7.758, 7.328], [3.778, 4.907, 14.635], [4.166, 2.169, 7.94], [1.113, 5.99, 15.423], [9.373, 4.705, 7.583], [7.119, 5.645, 14.805], [4.259, 4.536, 13.115], [8.356, 10.272, 14.791], [4.89, 8.663, 6.201], [5.319, 8.279, 15.193], [9.543, 2.648, 14.05], [6.107, 8.943, 10.262], [3.715, 7.857, 9.397], [7.487, 0.581, 10.535], [3.679, 10.112, 8.039], [10.27, 10.38, 7.056], [7.09, 10.016, 9.36], [9.988, 9.17, 8.07], [6.169, 7.696, 6.656], [6.127, 0.39, 8.221], [5.36, 7.662, 9.518], [3.649, 4.027, 11.646], [9.416, 6.224, 5.299], [9.2, 7.764, 5.794], [9.693, 3.497, 9.977], [2.963, 5.31, 10.959], [8.444, 10.06, 16.396], [8.951, 1.156, 14.251], [2.146, 8.484, 9.736], [8.571, 9.499, 8.747], [10.389, 3.931, 8.595], [5.683, 6.054, 9.783], [10.202, 6.449, 14.749], [7.215, 3.716, 10.318], [1.356, 7.233, 10.419], [2.358, 5.681, 14.415], [9.216, 4.729, 5.952], [3.746, 9.859, 6.419], [6.428, 7.874, 8.28], [5.076, 3.48, 5.791], [2.205, 9.547, 5.878], [0.645, 10.102, 5.723], [0.906, 2.618, 6.053], [0.977, 9.071, 8.69], [0.717, 1.18, 5.251], [4.864, 3.719, 10.54], [3.995, 2.358, 6.32], [5.842, 6.102, 6.358], [2.51, 2.918, 5.927], [4.596, 0.791, 8.702], [4.573, 0.949, 10.302], [0.59, 2.769, 7.673], [10.373, 3.712, 5.376], [2.364, 9.702, 10.756], [10.183, 8.895, 5.028], [4.938, 1.636, 12.856], [3.687, 3.515, 15.555], [4.659, 5.763, 15.727], [9.853, 4.658, 22.15], [4.769, 3.162, 19.412], [6.259, 7.315, 19.798], [9.929, 8.718, 18.152], [1.104, 0.523, 22.443], [6.353, 8.432, 23.54], [2.849, 3.185, 23.542], [6.353, 9.905, 22.151], [2.923, 1.121, 14.776], [9.893, 2.146, 19.838], [6.352, 1.933, 21.958], [1.146, 3.315, 20.119], [0.995, 10.086, 16.435], [4.601, 1.888, 23.915], [1.103, 1.893, 23.915], [2.932, 8.79, 18.173], [6.328, 1.995, 19.894], [9.852, 3.187, 23.543], [2.854, 9.908, 22.157], [1.166, 9.976, 18.553], [6.35, 3.184, 23.542], [8.143, 0.743, 20.309], [1.103, 7.141, 23.916], [9.856, 8.436, 23.544], [9.957, 8.275, 16.115], [2.853, 1.936, 21.957], [6.693, 3.773, 16.672], [4.602, 0.521, 22.442], [4.6, 5.77, 22.436], [8.158, 10.036, 18.5], [6.356, 7.182, 21.953], [4.624, 6.088, 20.352], [8.098, 1.889, 23.914], [6.305, 7.039, 16.367], [6.433, 0.705, 18.361], [1.143, 4.786, 18.623], [8.104, 7.138, 23.909], [1.102, 5.775, 22.44], [4.603, 9.991, 18.466], [1.099, 4.335, 23.969], [9.876, 0.733, 18.426], [1.095, 6.033, 20.322], [4.658, 8.58, 20.008], [4.601, 4.33, 23.964], [9.87, 7.413, 19.844], [6.728, 7.999, 12.969], [9.859, 1.938, 21.959], [2.853, 8.434, 23.542], [1.135, 8.522, 20.004], [4.607, 0.046, 16.438], [8.052, 8.536, 19.865], [10.005, 3.449, 18.208], [8.101, 4.331, 23.965], [8.097, 6.022, 20.215], [9.855, 9.908, 22.156], [2.796, 0.816, 18.291], [6.179, 8.562, 17.95], [6.352, 4.655, 22.15], [2.862, 2.161, 19.794], [7.95, 3.219, 19.724], [4.604, 7.136, 23.909], [2.851, 7.185, 21.956], [9.863, 7.187, 21.956], [1.858, 9.516, 13.631], [8.101, 5.77, 22.438], [1.14, 0.784, 20.274], [2.849, 4.658, 22.154], [8.102, 0.52, 22.443], [4.605, 9.578, 23.967], [8.101, 9.58, 23.968], [1.105, 9.584, 23.972], [2.937, 7.358, 19.806], [8.438, 6.797, 13.39], [1.074, 4.739, 16.446], [2.8, 9.266, 15.265], [10.013, 6.078, 18.322], [3.075, 0.579, 12.132], [1.686, 2.269, 16.16], [6.793, 10.296, 14.275], [1.378, 7.45, 16.158], [8.261, 4.77, 18.245], [4.456, 9.669, 13.345], [6.178, 5.978, 18.154], [2.545, 3.308, 18.037], [6.571, 3.022, 14.12], [0.506, 4.983, 11.647], [9.23, 3.045, 12.492], [8.255, 7.263, 16.501], [2.842, 5.945, 18.366], [5.082, 1.536, 15.024], [6.562, 2.131, 11.566], [4.562, 0.75, 20.269], [4.418, 4.544, 17.689], [9.172, 8.951, 14.294], [0.6, 2.635, 14.415]]}, "structure_after_r2SCAN": {"cell_angstrom": [10.5, 10.5, 29.0], "elements": "Si Si Si O O Si O Si O O O O O Si O Si O Si O O O Si O O Si O O O O O Si Si Si O Si Si O Si O O O O Si O Si O O O O O Si Si O O O Si Si O O O Si O O Si O O O O O O O O O O Hf O Hf Hf Hf O O Hf O O O O O O Hf Hf O Hf Hf O O Hf Hf O O Hf Hf Hf O O O Hf O Hf O Hf Hf O O O O O Hf O O Hf O O O O O O O O O O Hf O O O O O Hf O O Hf O O O Hf Eu O Ce O Ce Ce O O Ce O O O O O O O O Ce Ce O Eu O O", "tags": "01111111100001010101110111110010001100111110011111000000000100001001011121112222112112211221212212122121211122121112112211112121121122212122222111111111111111111111111", "positions_angstrom": [[6.223, 4.49, 6.396], [6.058, 4.486, 9.493], [9.578, 4.316, 11.306], [2.759, 2.757, 11.72], [8.96, 3.473, 15.083], [1.488, 5.637, 10.479], [1.053, 4.994, 9.051], [7.358, 3.853, 14.949], [8.633, 5.583, 11.425], [4.187, 0.811, 5.746], [7.568, 8.087, 5.847], [6.368, 3.982, 7.924], [7.666, 4.291, 5.648], [5.897, 8.912, 13.569], [9.73, 7.758, 7.328], [3.954, 4.824, 14.406], [4.166, 2.169, 7.94], [1.298, 5.882, 15.162], [9.373, 4.705, 7.583], [7.301, 5.439, 14.677], [4.483, 4.486, 12.9], [8.482, 10.205, 14.477], [4.89, 8.663, 6.201], [5.408, 8.193, 14.958], [9.646, 2.58, 13.885], [6.077, 8.958, 10.245], [3.716, 7.83, 9.353], [7.506, 0.562, 10.516], [3.679, 10.112, 8.039], [10.27, 10.38, 7.056], [7.089, 10.0, 9.338], [9.988, 9.17, 8.07], [6.169, 7.696, 6.656], [6.127, 0.39, 8.221], [5.356, 7.657, 9.51], [3.709, 4.026, 11.496], [9.416, 6.224, 5.299], [9.2, 7.764, 5.794], [9.724, 3.41, 9.951], [3.01, 5.329, 10.879], [8.609, 10.052, 16.082], [9.04, 1.091, 13.908], [2.163, 8.474, 9.699], [8.571, 9.499, 8.747], [10.389, 3.931, 8.595], [5.692, 6.058, 9.782], [10.397, 6.365, 14.505], [7.232, 3.75, 10.329], [1.378, 7.242, 10.422], [2.539, 5.592, 14.145], [9.216, 4.729, 5.952], [3.746, 9.859, 6.419], [6.428, 7.874, 8.28], [5.076, 3.48, 5.791], [2.205, 9.547, 5.878], [0.645, 10.102, 5.723], [0.906, 2.618, 6.053], [0.977, 9.071, 8.69], [0.717, 1.18, 5.251], [4.865, 3.682, 10.363], [3.995, 2.358, 6.32], [5.842, 6.102, 6.358], [2.51, 2.918, 5.927], [4.596, 0.791, 8.702], [4.592, 0.961, 10.301], [0.59, 2.769, 7.673], [10.373, 3.712, 5.376], [2.407, 9.714, 10.679], [10.183, 8.895, 5.028], [4.933, 1.582, 12.846], [3.819, 3.422, 15.292], [4.836, 5.682, 15.48], [10.038, 4.42, 21.766], [4.943, 2.918, 19.138], [6.468, 7.106, 19.449], [10.071, 8.524, 17.801], [1.289, 0.285, 22.06], [6.538, 8.193, 23.156], [3.034, 2.947, 23.159], [6.538, 9.667, 21.767], [3.045, 1.002, 14.678], [10.087, 1.935, 19.496], [6.537, 1.695, 21.574], [1.322, 3.107, 19.804], [1.099, 9.885, 16.153], [4.786, 1.65, 23.532], [1.288, 1.655, 23.532], [3.11, 8.641, 17.872], [6.519, 1.773, 19.536], [10.038, 2.949, 23.159], [3.039, 9.67, 21.773], [1.323, 9.783, 18.228], [6.535, 2.946, 23.158], [8.319, 0.522, 19.947], [1.288, 6.903, 23.532], [10.041, 8.198, 23.161], [10.204, 8.25, 15.744], [3.038, 1.697, 21.573], [6.679, 3.447, 16.391], [4.787, 0.283, 22.058], [4.785, 5.532, 22.052], [8.346, 9.85, 18.145], [6.541, 6.944, 21.57], [4.824, 5.832, 19.9], [8.284, 1.65, 23.53], [6.491, 6.962, 16.044], [6.611, 0.496, 18.018], [1.311, 4.615, 18.321], [8.289, 6.9, 23.525], [1.287, 5.537, 22.056], [4.797, 9.786, 18.169], [1.284, 4.097, 23.585], [10.065, 0.534, 18.104], [1.241, 5.826, 19.972], [4.844, 8.344, 19.682], [4.786, 4.092, 23.58], [10.018, 7.201, 19.478], [6.772, 7.884, 12.766], [10.044, 1.7, 21.575], [3.038, 8.196, 23.159], [1.285, 8.305, 19.639], [4.765, -0.143, 16.189], [8.226, 8.318, 19.501], [10.244, 3.235, 17.876], [8.286, 4.093, 23.581], [8.301, 5.789, 19.854], [10.04, 9.67, 21.772], [2.91, 0.663, 17.926], [6.337, 8.378, 17.65], [6.537, 4.417, 21.767], [3.034, 1.959, 19.457], [8.133, 2.982, 19.307], [4.789, 6.898, 23.525], [3.036, 6.947, 21.572], [10.048, 6.949, 21.573], [1.919, 9.422, 13.484], [8.286, 5.532, 22.054], [1.318, 0.57, 19.93], [3.034, 4.42, 21.77], [8.287, 0.282, 22.059], [4.79, 9.34, 23.584], [8.286, 9.342, 23.584], [1.29, 9.346, 23.589], [3.098, 7.205, 19.461], [8.568, 6.762, 13.191], [1.249, 4.593, 16.147], [3.005, 9.084, 15.043], [10.158, 5.88, 17.95], [3.037, 0.583, 12.087], [1.834, 2.193, 15.908], [6.896, 10.207, 14.018], [1.58, 7.32, 15.914], [8.477, 4.517, 17.845], [4.512, 9.572, 13.112], [6.542, 5.822, 17.782], [2.734, 3.182, 17.771], [6.773, 2.876, 13.826], [0.563, 4.945, 11.619], [9.225, 3.193, 12.452], [8.378, 7.371, 15.949], [2.938, 5.839, 18.025], [5.248, 1.476, 14.916], [6.54, 2.118, 11.484], [4.744, 0.516, 19.905], [4.635, 4.476, 17.529], [9.365, 8.945, 13.95], [0.72, 2.517, 14.154]]}, "run_times": ["melt and quench of 2 cells with the learned potential PET-MAD, 64 runs (167 atoms): 2,068 to 5,262 s each on 4 vCPUs (AMD EPYC, Intel Xeon).", "r²SCAN relaxation in VASP, 128 runs (167 atoms): 1,281 to 13,931 s each on 16 vCPUs (AMD EPYC, Intel Xeon).", "HSE06 single point in VASP, 4 runs (167 atoms): 1,666 to 3,541 s each on 16 vCPUs (AMD EPYC, Intel Xeon)."]}